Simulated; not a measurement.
{"series": "Capture at the (-1/-2) level of Mn_Ga in wurtzite GaN, alone and with a neighbouring defect", "what_changes": "the neighbour", "about": "These values are gathered from the members' own records, and the series may have further members that aren't given here. A pair of members is compared in the methods that have both. The methods disagree on it if two put it in opposite orders, each by more than any stated margin, and it's otherwise too close to tell if one is within that margin. Signs are counted likewise. A percentage is null where the mean size is within the margin. Agreement between methods doesn't show that they're right.", "quantities": [{"quantity": "the level above the valence band, in eV", "methods_and_checks": ["DFT, in supercells of 120 to 224 sites, with the screened hybrid HSE06, r²SCAN with 1/ε∞ of exact exchange (DD-r²SCAN), the middle-range hybrid HISS and plain r²SCAN. Each has its own band edges and its own curves, along the line between the two charges' minima. A small v is a vacancy. HSE06's levels passed their lab check, missing 55 measured ones, mostly in Si, Ge and GaN, by 0.13 eV on average (10% of the gap), while HISS's and r²SCAN's failed it. HSE06's differences within a host missed by 0.14 eV, nearly their own mean size, its only three in oxides were about 0.4 eV too shallow, and no gate oxide or silicon nitride was checked."], "members": [{"member": "Mn_Ga–v_Ga", "note": "Its own record has further notes.", "HSE06": 1.82, "HISS": 2.26, "r²SCAN": 1.56}, {"member": "Li_Ga–Mn_Ga", "HSE06": 1.83, "DD-r²SCAN": 1.95, "HISS": 1.83, "r²SCAN": 1.7}, {"member": "Be_Ga–Mn_Ga", "note": "Its own record has further notes.", "HSE06": 2.14, "DD-r²SCAN": 2.29, "HISS": 2.23}, {"member": "Mn_Ga–F_i", "note": "Its own record has further notes. It's outside the gap in r²SCAN.", "HSE06": 3.0, "DD-r²SCAN": 3.14, "HISS": 3.11, "r²SCAN": 2.77}, {"member": "Mg_Ga–Mn_Ga", "note": "Its own record has further notes.", "DD-r²SCAN": 2.4, "HISS": 2.35}, {"member": "Ca_Ga–Mn_Ga", "note": "Its own record has further notes.", "HSE06": 2.44, "DD-r²SCAN": 2.59, "HISS": 2.54, "r²SCAN": 2.22}, {"member": "Mn_Ga–Zn_Ga", "note": "Its own record has further notes.", "HSE06": 2.27, "DD-r²SCAN": 2.43, "HISS": 2.37, "r²SCAN": 2.06}, {"member": "Cd_Ga–Mn_Ga", "note": "Its own record has further notes.", "HSE06": 2.38, "DD-r²SCAN": 2.53, "HISS": 2.47, "r²SCAN": 2.16}]}, {"quantity": "the mean of the two charges' relaxation energies, in eV", "methods_and_checks": ["DFT, in supercells of 120 to 224 sites, with the screened hybrid HSE06, r²SCAN with 1/ε∞ of exact exchange (DD-r²SCAN), the middle-range hybrid HISS and plain r²SCAN. Each has its own band edges and its own curves, along the line between the two charges' minima. A small v is a vacancy. These missed their lab check: 20 in HSE06, mostly in GaN, were too large by 0.17 eV on average (53% of their mean), as an offset and not a factor, though changes within a host were good to 28%."], "members": [{"member": "Mn_Ga–v_Ga", "note": "Its own record has further notes.", "HSE06": 0.59, "HISS": 0.72, "r²SCAN": 0.53}, {"member": "Li_Ga–Mn_Ga", "HSE06": 0.69, "DD-r²SCAN": 0.68, "HISS": 0.74, "r²SCAN": 0.61}, {"member": "Be_Ga–Mn_Ga", "note": "Its own record has further notes.", "HSE06": 0.68, "DD-r²SCAN": 0.68, "HISS": 0.74, "r²SCAN": 0.6}, {"member": "Mn_Ga–F_i", "note": "Its own record has further notes. r²SCAN's rests on an extended curve.", "HSE06": 0.95, "DD-r²SCAN": 0.95, "HISS": 1.05, "r²SCAN": 0.78}, {"member": "Mg_Ga–Mn_Ga", "note": "Its own record has further notes.", "HSE06": 0.71, "DD-r²SCAN": 0.71, "HISS": 0.78, "r²SCAN": 0.62}, {"member": "Ca_Ga–Mn_Ga", "note": "Its own record has further notes.", "HSE06": 0.73, "DD-r²SCAN": 0.73, "HISS": 0.8, "r²SCAN": 0.64}, {"member": "Mn_Ga–Zn_Ga", "note": "Its own record has further notes.", "HSE06": 0.68, "DD-r²SCAN": 0.67, "HISS": 0.75, "r²SCAN": 0.59}, {"member": "Cd_Ga–Mn_Ga", "note": "Its own record has further notes.", "HSE06": 0.69, "DD-r²SCAN": 0.68, "HISS": 0.75, "r²SCAN": 0.59}]}, {"quantity": "the classical barrier to capturing an electron, in eV, where the level is in the gap and the curves give one under 2.5", "methods_and_checks": ["DFT, in supercells of 120 to 224 sites, with the screened hybrid HSE06, r²SCAN with 1/ε∞ of exact exchange (DD-r²SCAN), the middle-range hybrid HISS and plain r²SCAN. Each has its own band edges and its own curves, along the line between the two charges' minima. A small v is a vacancy. These missed their lab check: half of 16 in HSE06 were 0.12 to 2.3 eV where the measured activation energy is under 0.09, so a high one doesn't show that the real capture is slow."], "members": [{"member": "Mn_Ga–v_Ga", "note": "Its own record has further notes. HSE06's, DD-r²SCAN's and HISS's rest on an extended curve.", "r²SCAN": 0.01}, {"member": "Li_Ga–Mn_Ga", "r²SCAN": 0.0}, {"member": "Be_Ga–Mn_Ga", "note": "Its own record has further notes.", "HSE06": 0.04, "HISS": 0.29, "r²SCAN": 0.01}, {"member": "Mn_Ga–F_i", "note": "Its own record has further notes.", "DD-r²SCAN": 0.04, "HISS": 0.0}, {"member": "Mg_Ga–Mn_Ga", "note": "Its own record has further notes.", "HSE06": 0.02, "DD-r²SCAN": 0.09, "r²SCAN": 0.04}, {"member": "Ca_Ga–Mn_Ga", "note": "Its own record has further notes.", "HSE06": 0.0, "DD-r²SCAN": 0.04}, {"member": "Mn_Ga–Zn_Ga", "note": "Its own record has further notes.", "HSE06": 0.01, "DD-r²SCAN": 0.09, "r²SCAN": 0.04}, {"member": "Cd_Ga–Mn_Ga", "note": "Its own record has further notes.", "HSE06": 0.0, "DD-r²SCAN": 0.06, "r²SCAN": 0.07}]}, {"quantity": "the classical barrier to capturing a hole, in eV, where the level is in the gap and the curves give one under 2.5", "methods_and_checks": ["DFT, in supercells of 120 to 224 sites, with the screened hybrid HSE06, r²SCAN with 1/ε∞ of exact exchange (DD-r²SCAN), the middle-range hybrid HISS and plain r²SCAN. Each has its own band edges and its own curves, along the line between the two charges' minima. A small v is a vacancy. These missed their lab check: half of 16 in HSE06 were 0.12 to 2.3 eV where the measured activation energy is under 0.09, so a high one doesn't show that the real capture is slow."], "members": [{"member": "Mn_Ga–v_Ga", "note": "Its own record has further notes. HSE06's, DD-r²SCAN's and HISS's rest on an extended curve."}, {"member": "Li_Ga–Mn_Ga", "note": "HSE06's, DD-r²SCAN's, HISS's and r²SCAN's rest on an extended curve."}, {"member": "Be_Ga–Mn_Ga", "note": "Its own record has further notes. HSE06's, DD-r²SCAN's, HISS's and r²SCAN's rest on an extended curve.", "HSE06": 1.5, "DD-r²SCAN": 1.96, "HISS": 1.61}, {"member": "Mn_Ga–F_i", "note": "Its own record has further notes. HSE06's, DD-r²SCAN's and HISS's rest on an extended curve."}, {"member": "Mg_Ga–Mn_Ga", "note": "Its own record has further notes. HSE06's, DD-r²SCAN's, HISS's and r²SCAN's rest on an extended curve."}, {"member": "Ca_Ga–Mn_Ga", "note": "Its own record has further notes. HSE06's, DD-r²SCAN's and r²SCAN's rest on an extended curve."}, {"member": "Mn_Ga–Zn_Ga", "note": "Its own record has further notes. HSE06's, HISS's and r²SCAN's rest on an extended curve."}, {"member": "Cd_Ga–Mn_Ga", "note": "Its own record has further notes. HSE06's, HISS's and r²SCAN's rest on an extended curve."}]}]}